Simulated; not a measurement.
{"formula": "La6AuGe2", "space_group": "Immm", "property": "Mössbauer parameters", "of": {"nucleus": "197Au"}, "method": {"name": "r²SCAN", "program": "dft", "known_error": "Those of linear gold(I) were 11 to 38% too small, and those of square-planar gold(III) up to 1.9 mm/s off, most of all where the measured one is near zero. These runs use the DFT code's usual PAW data, as the ground state did."}, "notes": ["The hyperfine field rests on the calculated magnetic order, leaves out its orbital and dipolar parts, which can be as large, and isn't given as a value. It has hardly been tested at this nucleus, and may be several times off.", "Spin–orbit coupling is left out, which can move the gradients at and beside Au. In our tests it moved some heavy elements' by next to nothing, and Bi's in Bi₂Se₃ by over half.", "The gradients are those of the magnetic state, whose order, uneven filling of the orbitals or slight distortion can give a site a gradient or an asymmetry that the structure's symmetry forbids.", "Where the asymmetry is near 1, the signs and Vzz's axis say little.", "The line was fitted to shifts from −1.47 to +2.45 mm/s, so one outside that range may be further off."], "caution": "The crystal's structure or ground state is in some doubt; see the notes after the results.", "structure": {"cell": {"a": 10.154, "b": 10.504, "c": 10.484}, "sites": [["La", "8l", 0, 0.1899, 0.2603], ["La", "8m", 0.2997, 0, 0.3361], ["La", "8n", 0.2607, 0.1665, 0], ["Au", "2a", 0, 0, 0], ["Au", "2c", 0.5, 0.5, 0], ["Ge", "4g", 0, 0.3383, 0], ["Ge", "4j", 0.5, 0, 0.1196]], "relaxed_in": "r²SCAN", "starting_structure": "a calculated one from the Alexandria database"}, "values": {"sites": {"Au1": {"isomer_shift_mm_per_s": null, "quadrupole_splitting_mm_per_s": -1.14, "Vzz_1e21_V_per_m2": -10.6, "asymmetry": 0.29, "Vzz_axis": "along c", "contact_hyperfine_field_T": null}, "Au2": {"isomer_shift_mm_per_s": null, "quadrupole_splitting_mm_per_s": 1.86, "Vzz_1e21_V_per_m2": 15.6, "asymmetry": 0.9, "Vzz_axis": "along c", "contact_hyperfine_field_T": null}}}, "ground_state": {"method": "r²SCAN", "program": "dft", "energy_above_hull_meV_per_atom": 90, "magnetic_order": "ferromagnetic", "kind_of_order_is_decided_in_this_method": false}, "notes_on_the_results": {"notes": ["The parameters are for atoms at rest. Velocities are for the γ ray of 77.3 keV. The splitting has the sign of eQVzz, for the ground level's tabulated quadrupole moment Q of +547 mb (Stone, IAEA, INDC(NDS)-0833, 2021). A site's number counts its element's sites in the structure's order.", "At Au1 the isomer shift comes out as +6.04 mm/s.", "At Au1 the calculation gives a contact hyperfine field of −2.1 T, counted as positive along the crystal's net spin moment.", "At Au2 the isomer shift comes out as +5.77 mm/s.", "At Au2 the calculation gives a contact hyperfine field of −19.2 T, counted as positive along the crystal's net spin moment.", "By Löwdin's projections in the DFT code, Au1's d orbitals hold 9.59 electrons, and dxy + dx²−y² − (dxz + dyz)/2 − dz² is 0.00, with z along the axis of Vzz; Au2's d orbitals hold 9.55 electrons, and dxy + dx²−y² − (dxz + dyz)/2 − dz² is +0.05, with z along the axis of Vzz. These counts move charge from anions to cations, so they compare only between sites with like neighbours, and to about 0.03 electron. A positive imbalance makes Vzz more positive, but uneven p orbitals, which aren't counted, often outweigh it.", "The isomer shift is against a source in Pt, from the density at the nucleus by a straight line that is fitted to the measured shifts of 12 sites. It misses those by nearly a fifth of their range, so the shift isn't given as a value.", "The remaining notes are on the crystal's structure and ground state.", "The magnetic order is undecided, since a rougher run with opposed spins, which are slight within the atomic spheres, ended near or below parallel spins and wasn't followed up. DFT often gives a metal weak moments that the real one lacks, so this one's may not be real."]}, "run_times": {"this_property": ["r²SCAN single point with electric field gradients (18 atoms, 7×7×7 k-mesh, spin-polarised): 5.6 min on 16 vCPUs (Intel Xeon).", "r²SCAN single point with electric field gradients on a coarser k-mesh as a check (18 atoms, 192 k-points, spin-polarised): 5.2 min on 16 vCPUs (Intel Xeon).", "r²SCAN single point (18 atoms, 192 k-points, spin-polarised): 4.5 min on 16 vCPUs (Intel Xeon).", "Together these used 4.1 vCPU-hours."]}}